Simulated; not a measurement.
{"formula": "FrCoTaO2F4", "space_group": "C2", "property": "refractive index and optical absorption", "method": {"name": "r²SCAN+U by independent particles, moved to HSE06's gap, without excitons, local fields, phonons or spin–orbit coupling", "program": "dft", "known_error": "We have no test on magnets, and in our tests on 54 other crystals with direct gaps over 1.2 eV, it missed the refractive index measured below the gap by 3% on average."}, "notes": ["In a magnet one shift for all transitions is crude, and those within an ion's own shell, which colour many such crystals, are missing.", "The onsets share the error of HSE06's gap. In our tests on 44 magnetic insulators of 3d metals, HSE06 missed the measured gap, mostly an edge of absorption, by 0.7 eV on average, and was usually too wide.", "The remaining notes are on the crystal's structure and ground state.", "Nearly all the compounds of Fr from which the hull is built are copies of like elements' compounds, so a missing competing phase is likelier than usual.", "In our tests on five chlorides and bromides, the gap in r²SCAN with a U was up to 1.5 eV too narrow. We have tested no fluoride, whose gap may be several eV too narrow.", "r²SCAN+U can choose the wrong magnetic order, or give one to a crystal that really has none."], "structure": {"cell": {"a": 10.497, "b": 10.764, "c": 7.429, "beta": 134.69}, "sites": [["Fr", "2a", 0, 0, 0], ["Fr", "2b", 0, 0.247, 0.5], ["Co", "4c", 0.2486, 0.3831, 0.2509], ["Ta", "4c", 0.016, 0.6241, 0.2593], ["O", "2a", 0, 0.6913, 0], ["O", "2b", 0, 0.5943, 0.5], ["O", "4c", 0.1755, 0.5039, 0.3684], ["F", "2a", 0, 0.3083, 0], ["F", "2b", 0, 0.9501, 0.5], ["F", "4c", 0.1804, 0.7633, 0.8817], ["F", "4c", 0.1965, 0.7543, 0.4897], ["F", "4c", 0.1989, 0.5192, 0.9958]], "relaxed_in": "r²SCAN+U (U = 2.3 eV on Co)", "starting_structure": "a guess, made by putting other elements into another crystal's structure, with its cell estimated from like compounds, by learned potentials and a fit to DFT's volumes"}, "values": {"refractive_index_at_long_wavelengths": 1.7, "electronic_permittivity": 2.88, "refractive_index_at_589_nm": 1.72, "refractive_index_at_589_nm_by_polarisation": {"at 59° from a": 1.68, "along b": 1.7, "at 14° from c": 1.78}, "birefringence_at_long_wavelengths": 0.096, "birefringence_at_589_nm": 0.109, "abbe_number": 42, "onset_of_direct_absorption_at_1_per_μm_eV": 4.7, "onset_above_band_gap_eV": 0.25, "onset_of_direct_absorption_at_10_per_μm_eV": 5.77, "direct_absorption_at_589_nm_per_μm": 0, "efficiency_of_an_ideal_solar_cell_0.5_μm_thick_by_direct_absorption_percent": 0.0}, "ground_state": {"method": "r²SCAN+U", "program": "dft", "energy_above_hull_meV_per_atom": 0, "magnetic_order": "antiferromagnetic"}, "notes_on_the_results": {"notes": ["Every transition is moved up by 0.90 eV, which makes the least direct gap 4.47 eV, as in HSE06. The band gap in HSE06 is 4.45 eV, and without phonons nothing is absorbed between the two.", "The transition across r²SCAN+U's least direct gap is weak: its Kane energy 2|p|²/m is 0.01 eV, as a mean over polarisations. That is summed over the 2 transitions within about 0.03 eV of the lowest. The first transition at that point whose mean Kane energy is 1 eV or more lies 1.94 eV higher.", "Some polarisation reaches 1 per μm at 4.65 eV, and at 5.37 eV all of them do, a spread of 0.73 eV. The first polarisation lies at 20° from a and the last at 62° from c, 87° apart. In between, the strongest absorption falls back to 1.5 per μm, at 4.77 eV.", "Up to 11 eV, the mean ε₂, smoothed by 0.1 eV, has peaks of 2.4 at 6.6 eV, 2.6 at 7.0 eV, 2.0 at 7.7 eV and 1.8 at 9.1 eV."]}, "run_times": {"this_property": ["HSE06 single point (36 atoms, 8 k-points, spin-polarised): 2.2 min on 32 vCPUs (Intel Xeon).", "r²SCAN+U single point with independent-particle optics, 2 runs (36 atoms, 64 k-points, spin-polarised): 7.0 min (1 k-point for the optics, 107 empty bands) and 2.0 h (161 empty bands, k·p interpolation between the k-points) on 16 vCPUs (Intel Xeon).", "Together these used 35 vCPU-hours."]}}